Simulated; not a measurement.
{"formula": "Zr2Ni2In", "space_group": "Cmmm", "property": "electric field gradients and quadrupole couplings", "method": {"name": "r²SCAN", "program": "our DFT code", "known_error": "In our tests on 74 crystals, 83 quadrupole couplings of various elements lay typically 10% from the measured ones, and within 25% four times in five, though small ones can be far off."}, "notes": ["The gradients are for atoms at rest. Vzz is the tensor's principal value of largest size. A coupling is the size of eQVzz/h, for the isotope's tabulated quadrupole moment Q (Stone, IAEA, INDC(NDS)-0833, 2021).", "Spin–orbit coupling is left out, which can move the gradients at and beside In. In our tests it moved some heavy elements' by next to nothing, and Bi's in Bi₂Se₃ by over half.", "The gradient at Ni is less sure than the known error says. In our repeats of gradients over 0.3 × 10²¹ V/m² that passed our other checks, our DFT code's and VASP's sizes differed by over a quarter at 17 of 48 sites of Ni and 12 of 44 of Ir, against 4% of all others."], "caution": "Some of these results are doubtful; see the notes after them.", "structure": {"cell": {"a": 3.926, "b": 13.517, "c": 3.322}, "sites": [["Zr", "4i", 0, 0.1444, 0], ["Ni", "4j", 0, 0.305, 0.5], ["In", "2c", 0.5, 0, 0.5]], "relaxed_in": "r²SCAN", "starting_structure": "a calculated one from the Alexandria database"}, "values": {"sites": {"Zr": {"Vzz_1e21_V_per_m2": -2.53, "asymmetry": 0.85, "isotope": "91Zr", "quadrupole_coupling_size_MHz": 10.8, "highest_NQR_line_MHz": 2.92}, "Ni": {"Vzz_1e21_V_per_m2": 6.19, "asymmetry": 0.08, "isotope": "61Ni", "quadrupole_coupling_size_MHz": 24.3, "highest_NQR_line_MHz": 12.1}, "In": {"Vzz_1e21_V_per_m2": -16.3, "asymmetry": 0.2, "Vzz_axis": "along b (towards a neighbouring Ni)", "isotope": "115In", "quadrupole_coupling_size_MHz": 303, "highest_NQR_line_MHz": 50.4}}}, "ground_state": {"method": "r²SCAN", "program": "our DFT code", "energy_above_hull_meV_per_atom": 33, "magnetic_order": "none"}, "notes_on_the_results": {"notes": ["By Löwdin's projections, In's p orbital along the axis of Vzz holds 0.97 electrons, and the two across it 0.80 each on average. These counts move charge from anions to cations, so they compare only between sites with like neighbours, and to about 0.03 electron. In our tests an imbalance of under 0.2 electron followed the gradient poorly.", "At Zr and Ni, a coarser mesh of k-points may change the gradient by up to a quarter, or by 0.04 × 10²¹ V/m² where it is small.", "Where the asymmetry is near 1, Vzz's sign and axis say little.", "The remaining notes are on the crystal's structure and ground state.", "The crystal lies 33 meV per atom above another structure of this formula, one from the Materials Project in space group P4/mbm."]}, "run_times": {"this_property": ["Our DFT code, r²SCAN single point with electric field gradients (5 atoms, 4,410 k-points): 12 s on 16 vCPUs (AMD EPYC).", "Our DFT code, r²SCAN single point with electric field gradients (5 atoms, 2,160 k-points): 22 s on 4 vCPUs (AMD EPYC).", "Our DFT code, r²SCAN single point (5 atoms, 1,080 k-points): 32 s on 4 vCPUs (Intel Xeon).", "Together these used 6.8 vCPU-minutes."]}}